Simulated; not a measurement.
{"formula": "RbNaHg4", "space_group": "P6/mmm", "property": "relaxed structure and formation energy", "method": {"name": "r²SCAN", "program": "our DFT code", "known_error": "On alloys and other crystals with few anions or none in our tests, it missed measured formation enthalpies by 0.05 eV per atom and volumes by 1.5% on average. Its competing phases and elements may have used any of our builds. Put on one zero, their energies agreed within 0.13 meV per atom in nine of ten, but about one magnetic run in fifty ended in another state."}, "notes": ["A learned potential took the relaxation's first steps, and DFT finished it. No distortion of lower symmetry was looked for, except any that an order of spins or orbitals brings, so the crystal may be unstable against one.", "The values with spin–orbit coupling rest on a further run, with no atom moved. All the others leave it out. In our tests on six compounds, our DFT code and VASP differed by 0.01 eV per atom on average in the coupling's effect on the formation energy.", "The hull is built from a list of measured and predicted phases of these elements, in the same method. Most of those were relaxed by a learned potential and then loosely by DFT, which in a few left the potential's cell as it was.", "The states at the Fermi level are averaged over about 0.1 eV.", "The formation energy is relative to bcc Rb, bcc Na and solid Hg.", "Our list of phases has no other structure of this formula, so none was compared."], "values": {"formation_energy_eV_per_atom": -0.284, "energy_above_hull_meV_per_atom": 0, "cohesive_energy_eV_per_atom": 0.9, "band_gap_eV": 0.0, "states_at_fermi_level_per_eV_per_atom": 0.4, "unenhanced_sommerfeld_coefficient_mJ_per_K2_per_mol_of_atoms": 0.94, "density_g_per_cm3": 8.24, "volume_Å3_per_atom": 30.61, "magnetic_order": "none", "formation_energy_with_spin_orbit_eV_per_atom": -0.301, "band_gap_with_spin_orbit_eV": 0.0, "states_at_fermi_level_with_spin_orbit_per_eV_per_atom": 0.47, "dimensions_of_bonding": 3, "is_polar": false, "nearest_neighbours_Å": {"Hg–Hg": 2.98, "Na–Hg": 3.36, "Rb–Hg": 3.85}, "neighbours": {"Rb": "12 Hg at 3.85 Å and 2 Na at 3.97 Å", "Na": "12 Hg at 3.36 Å and 2 Rb at 3.97 Å", "Hg": "4 Hg (3 at 2.98 and 1 at 3.08 Å), 3 Na at 3.36 Å and 3 Rb at 3.85 Å"}, "lowest_mixture_of_other_formulas": [{"formula": "NaHg2", "space_group": "P6/mmm", "share_of_atoms": 0.5, "formation_energy_eV_per_atom": -0.27, "structure_is_from": "the Materials Project"}, {"formula": "RbHg2", "space_group": "Imma", "share_of_atoms": 0.5, "formation_energy_eV_per_atom": -0.288, "structure_is_from": "the Materials Project"}], "energy_above_that_mixture_meV_per_atom": -6}, "structure": {"cell": {"a": 5.167, "c": 7.944}, "sites": [["Rb", "1a", 0, 0, 0], ["Na", "1b", 0, 0, 0.5], ["Hg", "4h", "1/3", "2/3", 0.3063]], "relaxed_in": "r²SCAN", "before_relaxation": {"source": "a calculated one from the Open Quantum Materials Database", "space_group": "P6/mmm", "cell": {"a": 5.296, "c": 7.928}, "sites": [["Rb", "1a", 0, 0, 0], ["Na", "1b", 0, 0, 0.5], ["Hg", "4h", "1/3", "2/3", 0.3008]]}}, "notes_on_the_results": {"notes": ["The relaxed crystal is itself among the listed phases, one from OQMD.", "No lower state came from starting with parallel spins."]}, "run_times": {"relaxation_and_ground_state": ["The learned potential PET-MAD, first guess at the structure, which DFT may not use (6 atoms): 10 s on 4 vCPUs (Intel Xeon).", "Our DFT code, r²SCAN single point, 5 runs (6 atoms): from 7 s (75 k-points, spin-polarised) to 15 s (600 k-points) on 4 vCPUs (Intel Xeon), summing to 54 s.", "Our DFT code, r²SCAN relaxation (6 atoms, 245 k-points, 7 steps): 24 s on 4 vCPUs (Intel Xeon).", "Our DFT code, r²SCAN relaxation (6 atoms, 600 k-points, 4 steps): 6 s on 16 vCPUs (Intel Xeon).", "Our DFT code, r²SCAN single point with band energies (6 atoms, 320 k-points, bands at 129 k-points): 16 s on 4 vCPUs (Intel Xeon).", "Our DFT code, r²SCAN single point with density of states (6 atoms, 144 k-points, 1,152-point k-mesh for the density of states): 18 s on 4 vCPUs (Intel Xeon).", "Our DFT code, r²SCAN+SOC single point with density of states (6 atoms, 144 k-points, 1,152-point k-mesh for the density of states): 10 s on 16 vCPUs (Intel Xeon).", "Together these used 12 vCPU-minutes."]}}